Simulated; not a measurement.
{"formula": "Ni3V2O8", "space_group": "Cmce", "property": "thermal expansion", "method": {"name": "the quasi-harmonic approximation to first order (Grüneisen's relation), by finite displacements in r²SCAN+U", "program": "The DFT code for the forces and stresses, with our own scripts for the phonons and their sums", "known_error": "In our test of r²SCAN on 31 insulators without moments, mostly simple and all bonded in three dimensions, the mean coefficient near 300 K was typically 9% from the measured one, and nine in ten were within 20%, while the seven whose axes were compared, all uniaxial, were typically 1 × 10⁻⁶/K off along an axis and 4 at worst, which a crystal that expands more may exceed."}, "notes": ["The phonons are frozen waves at 2 special wavevectors, in supercells of up to 52 atoms, with the crystal pulled and pushed by up to 0.8%.", "The modes and the stiffness are kept as at 0 K, so above 300 K a real crystal's coefficient usually rises further than these do.", "The full quasi-harmonic approximation, which lets the crystal soften as it swells and here, as a simplification, takes each frequency as a straight line in the strain, tends to overshoot in insulators.", "The listed modes are at the volume of 0 K, and their Grüneisen parameters are for pressure from all sides. A single mode's is less sure than a group's, above all at a low frequency.", "Left out are defects, melting and other changes of phase, and any anharmonicity beyond the modes' shift with strain.", "The spins are held in their order of 0 K at every temperature, so the change of volume as that order is lost, as in Invar, is left out too, as is their heat capacity.", "Heat's excitation of an ion's low-lying d or f levels isn't calculated, so where such levels are unequally filled the axes can be far off.", "A mean coefficient is over the directions, and at one temperature unless a range is named. The bulk moduli are Reuss's bound. Those at 0 and 300 K are the static lattice's at those temperatures' volumes, so they have only the softening that comes from swelling. The modes are grouped by frequency, and their Grüneisen parameters are weighted by heat capacity. Those, the thermal pressures and any compliances are at the volume of 0 K with zero-point motion, and the mean coefficient is the thermal pressure over three times the modulus there.", "Wavevectors q are in the reciprocal axes of the conventional cell.", "The remaining notes are on the crystal's structure and ground state.", "In our tests on oxides of divalent Mn or Ni, the gap in r²SCAN with a U was mostly too narrow, by up to 1.8 eV.", "r²SCAN+U can choose the wrong magnetic order, or give one to a crystal that really has none."], "caution": "The crystal's structure or ground state is in some doubt; see the notes after the results.", "structure": {"cell": {"a": 5.92, "b": 11.402, "c": 8.238}, "sites": [["Ni", "4a", 0, 0, 0], ["Ni", "8e", 0.25, 0.1304, 0.25], ["V", "8f", 0, 0.124, 0.6188], ["O", "8f", 0, -0.0004, 0.2459], ["O", "8f", 0, 0.2489, 0.2298], ["O", "16g", 0.2338, 0.1187, 0.4992]], "relaxed_in": "r²SCAN+U (U = 2.4 eV on Ni and 1 eV on V)", "starting_structure": "a measured one from the Crystallography Open Database"}, "values": {"mean_linear_expansion_at_300_K_1e-6_per_K": 7.1, "expansion_by_axis_at_300_K_1e-6_per_K": {"a": 9.5, "b": 5.5, "c": 6.1}, "thermal_pressure_by_axis_at_300_K_MPa_per_K": {"a": 3.2, "b": 2.8, "c": 2.8}, "compliances_at_0_K_per_TPa": {"S11": 5.8, "S22": 5.14, "S33": 5.52, "S12": -1.51, "S13": -1.64, "S23": -1.48}, "mean_linear_expansion_by_temperature_1e-6_per_K": {"100 K": 2.4, "200 K": 5.5, "300 K": 7.1, "400 K": 7.9, "500 K": 8.3, "700 K": 8.8, "1000 K": 9.0, "1300 K": 9.1}, "mean_linear_expansion_from_300_to_1000_K_1e-6_per_K": 8.5, "fully_quasi_harmonic_expansion_at_300_K_1e-6_per_K": 7.2, "mean_gruneisen_parameter_at_300_K": 1.03, "mean_frequency_by_third_of_the_modes_cm-1": {"lowest": 178, "middle": 335, "highest": 659}, "gruneisen_parameter_by_third_of_the_modes": {"lowest": 0.8, "middle": 1.3, "highest": 0.9}, "part_of_mean_expansion_by_third_of_the_modes_1e-6_per_K": {"lowest": 2.4, "middle": 3.3, "highest": 1.3}, "thermal_pressure_at_300_K_MPa_per_K": 2.9, "zero_point_swelling_percent_of_volume": 0.74, "volume_at_300_K_Å3_per_atom": 10.81, "density_at_300_K_g_per_cm3": 4.8, "static_bulk_modulus_GPa": 142, "bulk_modulus_at_0_K_GPa": 139, "bulk_modulus_at_300_K_GPa": 137, "heat_capacity_at_constant_pressure_at_300_K_J_per_K_mol_atoms": 18.6, "specific_heat_at_300_K_J_per_g_K": 0.596, "calculated_wavevectors": [{"at": "q = (0, 0, 1/2)", "percent_of_zone": 50.0, "modes_as_cm-1_and_gruneisen_parameter": [[72, 0.0], [72, 0.0], [77, 0.3], [77, 0.3], [132, 1.2], [132, 1.2], [151, 0.7], [151, 0.7], [163, 0.9], [163, 0.9], [166, 0.8], [166, 0.8], [174, 1.05], [174, 1.05], [191, 0.39], [191, 0.39], [200, 1.31], [200, 1.31], [201, 0.27], [201, 0.27], [232, 0.49], [232, 0.49], [245, 1.94], [245, 1.94], [259, 0.55], [259, 0.55], [282, 1.52], [282, 1.52], [286, 1.71], [286, 1.71], [294, 1.06], [294, 1.06], [307, 1.58], [307, 1.58], [319, 1.79], [319, 1.79], [323, 2.04], [323, 2.04], [326, 1.86], [326, 1.86], [332, 0.45], [332, 0.45], [334, 1.74], [334, 1.74], [372, 0.79], [372, 0.79], [377, 1.01], [377, 1.01], [385, 0.89], [385, 0.89], [414, 1.34], [414, 1.34], [426, 0.98], [426, 0.98], [442, 1.01], [442, 1.01], [453, 0.81], [453, 0.81], [468, 0.81], [468, 0.81], [468, 1.15], [468, 1.15], [658, 1.28], [658, 1.28], [696, 1.1], [696, 1.1], [792, 0.57], [792, 0.57], [804, 0.54], [804, 0.54], [816, 0.84], [816, 0.84], [821, 0.74], [821, 0.74], [847, 0.47], [847, 0.47], [898, 0.48], [898, 0.48]]}, {"at": "q = (1/2, 1/2, 1/2)", "percent_of_zone": 50.0, "modes_as_cm-1_and_gruneisen_parameter": [[123, 0.6], [123, 0.6], [123, 0.4], [123, 0.4], [137, 1.0], [137, 1.0], [140, 0.8], [141, 0.9], [160, 0.8], [160, 0.8], [172, 0.77], [172, 0.78], [192, 1.17], [193, 1.18], [197, 0.99], [197, 0.99], [198, 1.05], [199, 1.04], [212, 1.1], [212, 1.1], [229, 0.95], [229, 0.97], [236, 1.01], [237, 1.0], [253, 1.43], [254, 1.42], [261, 1.16], [263, 1.13], [273, 1.64], [274, 1.63], [303, 1.58], [304, 1.56], [305, 1.92], [306, 1.95], [317, 1.74], [318, 1.71], [319, 1.39], [319, 1.37], [330, 0.69], [331, 0.66], [334, 1.65], [334, 1.63], [348, 1.17], [349, 1.19], [371, 0.63], [371, 0.64], [377, 0.89], [378, 0.91], [399, 1.18], [400, 1.19], [411, 1.03], [413, 1.05], [423, 1.05], [424, 1.07], [442, 1.11], [442, 1.12], [452, 0.93], [452, 0.93], [459, 0.9], [459, 0.9], [464, 0.98], [465, 0.98], [655, 1.26], [656, 1.26], [665, 1.23], [665, 1.23], [791, 0.67], [792, 0.67], [796, 0.82], [797, 0.82], [831, 0.53], [832, 0.52], [837, 0.53], [837, 0.53], [844, 0.66], [844, 0.66], [893, 0.48], [893, 0.48]]}]}, "measured": ["The measured bulk modulus is 143 GPa, by high-pressure x-ray diffraction (quoted by Sánchez-Martín et al., Journal of Physical Chemistry C, 2023).", "The measured linear thermal expansion is 8 × 10⁻⁶/K, at room temperature (quoted by Rahimi Mosafer et al., Inorganic Chemistry, 2026).", "Measured: bulk modulus 139 GPa (orthorhombic kagome staircase, 300 K, high-pressure synchrotron powder XRD).", "Measured: bulk modulus 139 GPa (orthorhombic, kagome staircase, 298 K, third-order Birch-Murnaghan fit, hydrostatic data to 7.6 GPa, high-pressure powder XRD).", "Measured: bulk modulus 139 GPa (orthorhombic kagome staircase, 298 K, third-order Birch-Murnaghan fit, synchrotron X-ray diffraction).", "Measured: density 4.86 g/cm³ (powder, X-ray density, X-ray and neutron diffraction).", "Measured: linear thermal expansion coefficient 8.656 10⁻⁶/K (powder, along c, 299 to 873 K, high-temperature X-ray diffraction).", "Measured: volume 10.65 Å³/atom (diffraction).", "Measured: volume 10.74 Å³/atom (diffraction)."], "ground_state": {"method": "r²SCAN+U", "program": "dft", "energy_above_hull_meV_per_atom": 0, "magnetic_order": "ferrimagnetic", "kind_of_order_is_decided_in_this_method": false}, "notes_on_the_results": {"notes": ["As a check, a set that samples the zone more coarsely (one special wavevector, in a supercell of 52 atoms) gives a mean coefficient of 7.3 × 10⁻⁶/K and a mean Grüneisen parameter of 1.07, both at 300 K. Along an axis the two sets' coefficients differ by up to 0.8 × 10⁻⁶/K. Both sets were chosen by the learned potential PET-OMat, which gives 8.8 × 10⁻⁶/K for the mean coefficient at 300 K, on a structure that the potential relaxed and DFT didn't.", "In the coarser set of wavevectors, the Grüneisen parameters of the groups of modes differ by up to 0.18, and their mean frequencies by up to 1%.", "No mode at these wavevectors has a negative Grüneisen parameter.", "In DFT the crystal has no imaginary mode at the wavevectors that were calculated for these numbers, near the volume that zero-point motion gives it. It is stable throughout the zone in the learned potential PET-OMat, on a structure that the potential relaxed and DFT didn't.", "A separate calculation of its harmonic spectrum, by frozen waves, found no imaginary mode at its own wavevectors.", "The remaining notes are on the crystal's structure and ground state.", "The magnetic order is undecided, since the lowest states are too close to rank with confidence.", "The gap depends on the order: in r²SCAN+U and on the same k-points, another state, with opposed spins and no net moment, has a gap that is 0.07 eV wider."]}, "run_times": {"this_property": ["The learned potential PET-OMat, relaxation, and quasi-harmonic phonons in supercells (26-atom unit cell): 7.5 min on 4 vCPUs (Intel Xeon).", "r²SCAN+U single point, 544 runs (spin-polarised): from 14 s (26 atoms, 108 k-points) to 3.1 min (52 atoms, 36 k-points) on 16 vCPUs, summing to 15 h.", "Together these used 234 vCPU-hours."]}}